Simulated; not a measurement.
{"formula": "Ba3V4(PO4)6", "space_group": "P2_1", "property": "effective masses", "method": {"name": "r²SCAN+U without spin–orbit coupling or phonons, as the bare bands' conductivity masses, averaged over each edge's carriers at 300 K", "program": "The DFT code and BoltzTraP2 26.3.1"}, "notes": ["A carrier's mass is the harmonic mean over directions.", "The distance to the next band is the least at one k-point, among the states within 0.1 eV of the edge.", "A density-of-states mass is that of one band with both spins which would hold as many carriers.", "The moments are held in their order, which a real crystal may have lost at 300 K. Another order, even of nearly the same energy, can halve or double a heavy mass.", "Values are capped at 50 mₑ. A heavier mass is only rough, and the interpolation's noise can make it far too light.", "These masses can depend strongly on the U, and with the same U two codes differed by a quarter in one of our tests. Real carriers in such a crystal may hop as small polarons, which are left out.", "Coordinates of k are in the reciprocal axes of the conventional cell.", "The remaining notes are on the crystal's structure and ground state.", "In our tests on oxides, the gap in r²SCAN with a U missed measured ones by 0.5 eV on average, and was about as often too wide as too narrow.", "r²SCAN+U can choose the wrong magnetic order, or give one to a crystal that really has none."], "caution": "Some of these results are doubtful; see the notes after them.", "values": {"electron_mass_mₑ": 43, "electron_masses_by_direction_mₑ": {"at 5° from the normal to the ab plane": 23, "along b": "over 50", "at 5° from a": "over 50"}, "electron_density_of_states_mass_mₑ": 8.3, "effective_density_of_conduction_states_at_300_K_per_cm3": 6e+20, "conduction_bottom_at": "zone-boundary point k = (0, 0, 0.5)", "distance_to_the_next_conduction_band_of_its_spin_eV": 0.0, "distance_to_the_conduction_bottom_of_the_other_spin_eV": 1.26, "hole_mass_mₑ": 31, "hole_masses_by_direction_mₑ": {"along b": 16, "along c": 29, "along a": "over 50"}, "hole_density_of_states_mass_mₑ": 9.0, "effective_density_of_valence_states_at_300_K_per_cm3": 6.8e+20, "valence_top_at": "zone-boundary point k = (0.5, 0, −0.5)", "distance_to_the_next_valence_band_of_its_spin_eV": 0.0, "distance_to_the_valence_top_of_the_other_spin_eV": 1.75}, "structure": {"cell": {"a": 9.888, "b": 9.925, "c": 9.967, "beta": 90.09}, "sites": [["Ba", "2a", 0.0717, 0, 0.1962], ["Ba", "2a", 0.2925, 0.2418, 0.9542], ["Ba", "2a", 0.4303, 0.8676, 0.6648], ["V", "2a", 0.0808, 0.8507, 0.8328], ["V", "2a", 0.1467, 0.2964, 0.5995], ["V", "2a", 0.3564, 0.5929, 0.1041], ["V", "2a", 0.4092, 0.0261, 0.3363], ["P", "2a", 0.0392, 0.6622, 0.1162], ["P", "2a", 0.1256, 0.9824, 0.5234], ["P", "2a", 0.2312, 0.3144, 0.2912], ["P", "2a", 0.2763, 0.5676, 0.7897], ["P", "2a", 0.3698, 0.9042, 0.0202], ["P", "2a", 0.4576, 0.2141, 0.6274], ["O", "2a", 0.0131, 0.5109, 0.0996], ["O", "2a", -0.0043, 0.7263, 0.9803], ["O", "2a", 0.0113, 0.9023, 0.4571], ["O", "2a", 0.0481, 0.2342, 0.7791], ["O", "2a", 0.0917, 0.1323, 0.5104], ["O", "2a", 0.0808, 0.2932, 0.261], ["O", "2a", 0.1597, 0.9421, 0.6673], ["O", "2a", 0.1892, 0.6889, 0.1443], ["O", "2a", 0.1991, 0.7011, 0.7803], ["O", "2a", 0.1978, 0.4609, 0.7124], ["O", "2a", 0.23, 0.9257, 0.9541], ["O", "2a", 0.2575, 0.3554, 0.4353], ["O", "2a", 0.2521, 0.9523, 0.4367], ["O", "2a", 0.2827, 0.5152, 0.9361], ["O", "2a", 0.3012, 0.411, 0.1922], ["O", "2a", 0.2984, 0.1757, 0.2563], ["O", "2a", 0.3112, 0.2137, 0.6827], ["O", "2a", 0.3515, 0.9353, 0.1686], ["O", "2a", 0.4188, 0.5958, 0.7378], ["O", "2a", 0.4282, 0.7622, 0.0009], ["O", "2a", 0.4558, 0.6429, 0.2668], ["O", "2a", 0.463, 1.0061, 0.9491], ["O", "2a", 0.4662, 0.1317, 0.4986], ["O", "2a", 0.4969, 0.8575, 0.4032]], "relaxed_in": "r²SCAN+U (U = 1 eV on V)", "starting_structure": "a calculated one from the Materials Project"}, "ground_state": {"method": "r²SCAN+U", "program": "dft", "energy_above_hull_meV_per_atom": 0, "magnetic_order": "ferromagnetic", "kind_of_order_is_decided_in_this_method": false}, "notes_on_the_results": {"notes": ["Electrons, whose edge lies at the zone-boundary point k = (0, 0, 0.5): 23.4 mₑ at 5° from the normal to the ab plane, 63 along b and 90 at 5° from a, with a harmonic mean of 43.0. Their density-of-states mass, that of one band with both spins which would hold as many carriers as all their valleys do, is 8.35 mₑ. At the edge's own wavevector, the next band of its spin lies 0.05 eV higher. Among the states within 0.1 eV of the edge, that vertical distance falls to zero. The other spin's edge lies about 1.26 eV higher.", "The valence band comes within 0.02 eV of its top at the zone-boundary point k = (0, 0, 0.5) too.", "Holes, whose edge lies at the zone-boundary point k = (0.5, 0, −0.5): 16.3 mₑ along b, 28.8 along c and 590 along a, with a harmonic mean of 30.7. Their band comes within 0.02 eV of that edge at the zone-boundary point k = (0, 0, 0.5), where the gap counts as direct. Their density-of-states mass, that of one band with both spins which would hold as many carriers as all their valleys do, is 8.98 mₑ. At the edge's own wavevector, the next band of its spin lies 0.13 eV lower. Among the states within 0.1 eV of the edge, that vertical distance falls to zero. The other spin's edge lies about 1.75 eV lower.", "The gap of these bands, 1.43 eV, is well under HSE06's, 3.09, but HSE06 can overstate the gaps of such compounds, so either may be the nearer.", "The remaining notes are on the crystal's structure and ground state.", "The magnetic order is undecided, since the lowest states are too close to rank with confidence.", "The gap depends on the order: in r²SCAN+U and on the same k-points, another state, with opposed spins and no net moment, has a gap that is 0.10 eV wider."], "on_the_method": {"known_error": "We have no test on magnets or on bands as narrow as its electrons' and holes', whose masses depend strongly on the functional and the U, and whose real carriers often hop as small polarons."}}, "run_times": {"this_property": ["r²SCAN+U single point with band energies, 8 runs (74 atoms, 48 k-points, spin-polarised): from 1.7 min (bands at 14 k-points) to 18 min (bands at 160 k-points) on 16 vCPUs, summing to 65 min.", "BoltzTraP2, band interpolation and Boltzmann transport (74 atoms, 22 bands, 123 irreducible k-points): 5 s on 4 vCPUs (AMD EPYC).", "Together these used 17 vCPU-hours."]}}